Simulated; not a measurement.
{"formula": "Zr3Cu2Au", "space_group": "P4mm", "property": "orbital make-up of the electronic states", "method": {"name": "r²SCAN, with Löwdin's projections of the states", "program": "our DFT code", "known_error": "In our tests on 61 crystals, our DFT code and VASP agreed within 0.05 eV on a centre and 1 point on a share nine times in ten, but another choice of orbitals often changes a share by 10 to 60% of itself, and typically moves a centre by 0.1 eV, or by 0.3 for an early metal's d and 0.7 for a metal's p."}, "notes": ["Our DFT code projects the states on free atoms' orbitals, made orthogonal by Löwdin's method, and our own script averages over energy, so counts and shares are approximate.", "A shell's centre is the mean energy of the middle 80% of its filled states, over all its element's atoms, and its marks are the means around their 10% and 90% points. Its count includes its share of the bonds, so a formally empty shell has one too.", "Energies are from the Fermi level, and states are counted down to −12 eV, or −17 for Zr 4d. A shell may have gaps between its marks, so its centre is a mean and needn't be a level. Weight in a distant band can pull a mark far out, and the centre too.", "Densities of states are of both spins, and are converged to about 5%, except beside narrow peaks and in dips. Those at the Fermi level are averaged over about 0.1 eV, so beside a steep edge they take in its tail.", "The rest of the states lies in shells that aren't named, such as most elements' outer s, or in no orbital, as between the atoms. Most metals' empty p shells aren't projected on, so their neighbours' counts and shares take in part of that weight.", "These states are calculated without spin–orbit coupling, which would split Au 5d.", "The remaining notes are on the crystal's structure and ground state.", "r²SCAN can give a metal moments that are too large, or that the real one lacks, and can choose the wrong order."], "caution": "The crystal's structure or ground state is in some doubt; see the notes after the results.", "structure": {"cell": {"a": 3.349, "c": 9.777}, "sites": [["Zr", "1a", 0, 0, 0], ["Zr", "1a", 0, 0, 0.3312], ["Zr", "1b", 0.5, 0.5, 0.5383], ["Cu", "1a", 0, 0, 0.6945], ["Cu", "1b", 0.5, 0.5, 0.1678], ["Au", "1b", 0.5, 0.5, 0.8356]], "relaxed_in": "r²SCAN", "starting_structure": "a calculated one from the Open Quantum Materials Database"}, "values": {"filled_shells": {"Zr 4d": {"electrons_per_atom": 3.2, "centre_eV": -1.82, "lower_mark_eV": -4.7, "upper_mark_eV": -0.4}, "Cu 3d": {"electrons_per_atom": 9.7, "centre_eV": -3.25, "lower_mark_eV": -4.0, "upper_mark_eV": -2.5}, "Au 5d": {"electrons_per_atom": 9.5, "centre_eV": -5.51, "lower_mark_eV": -6.4, "upper_mark_eV": -3.5}}, "states_at_the_fermi_level_per_eV_per_atom": 0.61, "mean_states_per_eV_per_atom_in_ranges_from_the_fermi_level": {"−1.5 to 0 eV": 0.77, "−0.3 to 0 eV": 0.55, "0 to 0.3 eV": 0.73, "0 to 1.5 eV": 0.78}, "shares_at_the_fermi_level_percent": {"Zr 4d": 69, "Cu 3d": 5, "Au 5d": 2, "the rest": 25}, "states_at_the_fermi_level_per_eV_per_atom_of_its_element": {"Zr 4d": 0.84, "Cu 3d": 0.087, "Au 5d": 0.059}}, "ground_state": {"method": "r²SCAN", "program": "our DFT code", "energy_above_hull_meV_per_atom": 71, "magnetic_order": "antiferromagnetic", "kind_of_order_is_decided_in_this_method": false}, "notes_on_the_results": {"notes": ["Within 1.5 eV of the Fermi level the density of states, per eV and atom and averaged over about 0.1 eV, is highest (1.46) at +1.40 eV. Within 1.5 eV of the Fermi level it is lowest (0.45) at +0.55 eV.", "The remaining notes are on the crystal's structure and ground state.", "The magnetic order is undecided, since the lowest states are too close to rank with confidence."]}, "run_times": {"this_property": ["Our DFT code, r²SCAN single point with density of states (12 atoms, 363 k-points, 1,600-point k-mesh for the density of states, spin-polarised): 78 s on 16 vCPUs (AMD EPYC)."]}}